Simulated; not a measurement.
{"material": "amorphous Ge₃₆Si₅Se₅₉", "family": "infrared chalcogenide glasses", "design": {"base": "Se", "second": "Ge", "second_percent": 36, "third": "Si", "third_percent": 5, "fourth": null, "fourth_percent": 0}, "nominal_atomic_percent": {"Ge": 36.0, "Se": 59.0, "Si": 5.0}, "method": "One cell of this glass, which learned potentials quenched from the melt and DFT then relaxed. One cell's values scatter about the glass's. The melts were cooled under a load, which was chosen to bring six trial glasses near their measured densities. So fast a quench leaves more disorder than a real glass has, and the composition may really crystallise or unmix. VASP then calculated the cells in r²SCAN+rVV10 at one k-point, without spin. A cell counts as relaxed if no force is over 0.15 eV/Å. A learned potential proposes how the ions follow a strain or a field, and directions in which it slides are pinned. That can leave one cell's modulus a fifth too high. The moduli are Voigt's averages, an upper bound. Neighbours are counted within 0.4 Å of the sum of their covalent radii but not across four-membered rings, and their means are over the atoms. The mean bond length averages each kind of bond's median. The formation energy is from the elements' crystals and molecules, whose runs had their own cutoff and k-meshes, with no correction. The electrons' responses are plain r²SCAN's. The spectrum is of independent electrons on a finer mesh, with the empty bands raised by HSE06's shift. Tauc's line is fitted where α is 100,000 to 400,000 per cm. The index is at 1550 nm, from that spectrum alone. The index leaves out the defects' absorption, below the Tauc gap or under 0.25 eV in r²SCAN. A nearly gapless cell's index can be a fifth from the others'.", "check_against_measurements": {"summary": "Against measurements on chalcogenide films and glasses, this method's mean error, and its root-mean-square error in a change, were: density 3% low and 4% (32 cases, and 1 with no value); Young's modulus 14% low and 20% (32 cases); index 7% high and 11% (18 cases); dielectric constant κ 4% high and 24% (8 cases, and 2 with no value); Tauc gap 22% low and 29% (27 cases). Over amorphous materials of all sorts, they were 1% high and 2% for 50 bond lengths, and 1% high and 13% for 53 coordination numbers. Between like materials the Tauc gap did no better than predicting no change. There were too few cases to judge dielectric constant κ. No formation energy or thermal conductivity was compared.", "properties": {"density": {"bar": "met", "least_change_taken_as_resolved": "10%"}, "Young's modulus": {"bar": "missed, with an error in a change of 20%, against a bar of 13% and 44% for predicting no change", "least_change_taken_as_resolved": "22%"}, "refractive index": {"bar": "missed, with an error in a change of 11%, against a bar of 3.5% and 22% for predicting no change", "least_change_taken_as_resolved": "13%"}, "mean bond length": {"bar": "missed, with an error in a change of 2.7% among films, against a bar of 2% and 22% for predicting no change", "least_change_taken_as_resolved": "4%"}, "mean coordination number": {"bar": "missed, with an error in a change of 13% (15% among films), against a bar of 10% and 69% for predicting no change", "least_change_taken_as_resolved": "17%"}}, "failed": {"Tauc gap, between like materials": "an error in a change of 29%, against a bar of 9% and 24% for predicting no change"}}, "atoms_in_the_cell": {"Ge": 36, "Se": 59, "Si": 5}, "density_g_per_cm3": 4.356, "youngs_modulus_gpa": 20.925, "mean_coordination": 2.8, "mean_bond_length_angstrom": 2.415, "formation_energy_ev_per_atom": -0.192, "bulk_modulus_gpa": 15.008, "shear_modulus_gpa": 8.254, "failures": [], "structure_from_the_learned_potential": {"cubic_cell_side_angstrom": 14.069, "positions_angstrom": {"Ge": [[12.968, 11.506, 13.918], [10.172, 8.233, 0.06], [0.489, 12.089, 6.749], [0.417, 0.782, 5.497], [7.121, 10.378, 1.647], [10.243, 2.093, 11.163], [6.203, 4.545, 5.392], [5.01, 3.664, 8.12], [12.918, 7.793, 6.512], [12.467, 2.786, 12.148], [3.07, 6.98, 1.388], [5.334, 12.05, 1.1], [5.667, 13.165, 10.23], [13.245, 1.155, 2.507], [7.388, 14.052, 3.68], [3.784, 7.37, 9.956], [10.139, 3.664, 4.679], [9.074, 11.206, 2.957], [4.966, 4.581, 2.081], [10.831, 0.134, 7.177], [10.923, 10.199, 9.386], [8.324, 2.082, 7.904], [0.48, 0.058, 13.141], [2.685, 14.042, 8.194], [3.482, 9.316, 2.254], [3.89, 2.086, 10.647], [13.007, 7.931, 13.979], [10.723, 9.155, 2.939], [12.156, 7.9, 9.786], [0.494, 8.215, 3.444], [5.408, 11.064, 4.847], [9.45, 8.589, 6.48], [1.509, 7.257, 11.97], [8.617, 11.368, 12.96], [9.484, 12.923, 10.094], [6.452, 6.718, 7.672]], "Se": [[7.433, 8.872, 7.671], [3.344, 10.873, 0.49], [7.608, 9.128, 13.747], [8.001, 5.049, 6.926], [1.183, 2.853, 4.442], [11.026, 10.449, 12.931], [13.908, 8.906, 8.279], [10.885, 6.788, 7.243], [12.723, 9.378, 4.685], [3.766, 3.142, 12.781], [10.823, 2.195, 8.853], [4.877, 12.979, 3.221], [0.574, 11.925, 12.288], [9.698, 7.41, 11.765], [4.776, 6.377, 6.037], [7.858, 11.826, 4.982], [9.258, 1.503, 5.599], [3.009, 5.441, 3.193], [7.022, 4.948, 3.212], [11.791, 12.434, 9.804], [8.997, 8.02, 4.229], [12.676, 5.516, 2.971], [8.565, 10.746, 10.445], [0.191, 1.531, 11.266], [5.737, 9.035, 3.115], [13.991, 0.43, 7.772], [5.05, 12.446, 7.789], [0.591, 6.262, 5.764], [3.532, 8.424, 12.08], [1.707, 11.702, 8.976], [4.937, 6.075, 0.215], [13.406, 3.247, 0.232], [8.745, 3.921, 11.416], [10.511, 10.632, 7.028], [4.932, 2.198, 2.041], [5.343, 2.444, 5.871], [1.035, 6.32, 0.086], [3.295, 13.924, 10.925], [4.916, 10.858, 10.91], [2.018, 0.492, 0.853], [12.4, 5.016, 11.277], [2.291, 13.404, 5.456], [1.906, 5.855, 10.125], [8.459, 13.549, 8.066], [5.632, 13.841, 13.602], [13.782, 8.825, 11.762], [12.12, 3.494, 6.169], [6.097, 2.165, 9.823], [9.019, 13.327, 1.858], [12.724, 13.725, 4.394], [5.886, 6.309, 9.966], [10.828, 2.25, 2.569], [3.617, 8.775, 8.022], [2.26, 9.734, 4.229], [10.053, 5.207, 0.48], [13.904, 9.776, 1.292], [12.448, 13.842, 0.328], [9.087, 0.197, 11.995], [2.694, 2.914, 8.794]], "Si": [[10.339, 5.323, 12.218], [4.018, 1.362, 0.105], [3.876, 10.872, 8.936], [11.712, 4.035, 1.511], [13.598, 4.423, 4.803]]}}, "structure_relaxed_by_dft": {"cubic_cell_side_angstrom": 14.138, "positions_angstrom": {"Ge": [[12.968, 11.611, 0.915], [9.83, 8.585, 0.135], [0.28, 11.89, 6.85], [0.209, 0.539, 5.46], [7.085, 10.501, 1.502], [10.345, 2.211, 11.342], [6.146, 4.666, 5.428], [4.403, 3.972, 8.063], [13.123, 7.618, 6.522], [12.512, 2.786, 12.45], [3.224, 6.895, 1.244], [5.255, 12.14, 1.165], [5.711, 13.377, 9.866], [12.876, 1.307, 2.554], [7.468, 13.966, 3.754], [3.87, 7.723, 9.823], [10.061, 3.872, 4.773], [9.148, 11.187, 2.739], [5.112, 4.518, 2.051], [10.911, 0.498, 6.803], [11.156, 10.187, 9.502], [8.585, 2.1, 8.362], [0.253, 0.094, 13.55], [2.527, 14.09, 8.089], [3.562, 9.209, 2.198], [3.732, 2.103, 10.571], [13.258, 7.523, 14.093], [10.892, 9.09, 2.816], [12.357, 7.85, 9.905], [0.64, 7.977, 3.336], [5.571, 10.913, 4.84], [9.747, 8.632, 6.467], [1.65, 7.473, 11.9], [8.908, 11.576, 13.015], [9.805, 13.03, 10.057], [6.599, 6.908, 7.65]], "Se": [[7.782, 8.952, 7.738], [3.273, 10.951, 0.631], [7.482, 9.42, 13.551], [7.912, 5.012, 7.063], [1.142, 2.644, 4.634], [11.18, 10.536, 13.394], [14.084, 8.777, 8.305], [11.022, 6.712, 7.184], [12.971, 9.16, 4.672], [3.629, 3.07, 12.758], [11.109, 2.269, 9.11], [4.971, 12.989, 3.376], [0.367, 11.957, 13.076], [9.895, 7.551, 11.97], [4.99, 6.717, 5.916], [8.044, 11.67, 4.889], [8.943, 1.829, 5.837], [3.118, 5.348, 3.068], [7.148, 4.804, 3.282], [12.078, 12.408, 9.987], [9.141, 8.121, 4.235], [12.703, 5.446, 3.212], [8.861, 10.872, 10.499], [0.15, 1.481, 11.587], [5.865, 8.999, 2.952], [13.905, 0.204, 7.758], [4.989, 12.641, 7.438], [0.609, 5.887, 6.111], [3.474, 8.968, 11.836], [1.792, 11.723, 8.978], [5.204, 6.045, 0.207], [13.408, 3.455, 0.444], [8.807, 4.01, 11.67], [10.833, 10.647, 7.11], [5.27, 2.178, 1.748], [4.859, 2.782, 5.831], [1.378, 6.118, 13.901], [3.336, 13.935, 10.726], [5.345, 10.914, 10.457], [1.913, 0.731, 1.097], [12.454, 5.031, 11.519], [1.94, 13.092, 5.288], [2.125, 6.083, 10.06], [8.722, 13.664, 8.052], [5.365, 13.803, 13.595], [13.792, 8.8, 11.902], [12.026, 3.281, 6.181], [5.827, 2.512, 9.618], [8.969, 13.414, 1.828], [12.397, 13.763, 4.393], [5.971, 6.669, 9.946], [10.51, 2.372, 2.595], [3.695, 8.924, 7.754], [2.462, 9.466, 4.234], [10.094, 5.432, 0.652], [0.277, 9.286, 1.21], [12.201, 0.129, 0.411], [9.115, 0.253, 11.894], [2.249, 2.862, 8.893]], "Si": [[10.414, 5.429, 12.475], [3.883, 1.359, 0.099], [3.985, 11.01, 8.672], [11.63, 4.113, 1.664], [13.654, 4.223, 4.963]]}}, "run_times": ["melt and quench on a learned NEP in LAMMPS, and an anneal on PET-MAD-S 1.6, 6 runs (100 atoms): 1,373 to 1,543 s each on 4 vCPUs (AMD EPYC).", "r²SCAN+rVV10 relaxation in VASP, 6 runs (100 atoms): 387 to 2,736 s each on 16 vCPUs (AMD EPYC, Intel Xeon).", "r²SCAN response to a field in VASP, 4 runs (100 atoms): 1,198 to 2,202 s each on 16 vCPUs (AMD EPYC, Intel Xeon).", "r²SCAN+rVV10 force constants in VASP, 4 runs (100 atoms): 414 to 1,277 s each on 16 vCPUs (AMD EPYC, Intel Xeon).", "r²SCAN+rVV10 elastic constants in VASP, 6 runs (100 atoms): 524 to 1,778 s each on 16 vCPUs (AMD EPYC, Intel Xeon).", "HSE06 levels in VASP, 4 runs (100 atoms): 163 to 257 s each on 16 vCPUs (AMD EPYC, Intel Xeon).", "r²SCAN optical spectrum in VASP, 4 runs (100 atoms): 541 to 1,480 s each on 16 vCPUs (AMD EPYC)."]}